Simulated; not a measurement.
{"formula": "BaScOsO6", "space_group": "P312", "property": "Mössbauer parameters", "of": {"nucleus": "189Os"}, "method": {"name": "r²SCAN", "program": "dft", "known_error": "These runs use the DFT code's usual PAW data, as the ground state did."}, "notes": ["The parameters are for atoms at rest. Velocities are for the γ ray of 36.2 keV. The coupling is eQVzz, for the ground level's tabulated quadrupole moment Q of +860 mb (Stone, IAEA, INDC(NDS)-0833, 2021).", "The hyperfine field rests on the calculated magnetic order, leaves out its orbital and dipolar parts, which can be as large, and isn't given as a value. It has hardly been tested at this nucleus, and may be several times off.", "The isomer shift is against a source of ¹⁸⁹Ir, from the density at the nucleus by a straight line that is fitted to the measured shifts of 5 sites. So few sites, none of them in an alloy, make the known error itself unsure, and three of them are complex ions, which we calculated in salts of our own choice. We haven't compared this nucleus's calculated couplings with measured ones.", "Spin–orbit coupling is left out, which can move the gradients at and beside Os. In our tests it moved some heavy elements' by next to nothing, and Bi's in Bi₂Se₃ by over half.", "The gradients are those of the magnetic state, whose order, uneven filling of the orbitals or slight distortion can give a site a gradient or an asymmetry that the structure's symmetry forbids.", "The gradient at Os depends on how its open d shell is filled, which spin–orbit coupling, left out here, can change. In our tests on four salts of Fe with nearly degenerate d orbitals, the splittings were mostly 1.6 to 3 times too large.", "The remaining notes are on the crystal's structure and ground state.", "Without a U, r²SCAN can turn an insulating oxide or halide with moments into a metal.", "The magnetic orders were compared without spin–orbit coupling, which is strong on Os, and can change which is lowest.", "r²SCAN can give a metal moments that are too large, or that the real one lacks, and can choose the wrong order."], "caution": "The crystal's structure or ground state is in some doubt; see the notes after the results.", "structure": {"cell": {"a": 5.348, "c": 5.632}, "sites": [["Ba", "1a", 0, 0, 0], ["Sc", "1d", "1/3", "2/3", 0.5], ["Os", "1f", "2/3", "1/3", 0.5], ["O", "6l", 0.3997, 0.028, 0.6924]], "relaxed_in": "r²SCAN", "starting_structure": "a calculated one from the Alexandria database"}, "values": {"sites": {"Os": {"isomer_shift_mm_per_s": -1.82, "quadrupole_coupling_mm_per_s": -22.33, "Vzz_1e21_V_per_m2": -31.4, "asymmetry": 0, "Vzz_axis": "along c", "contact_hyperfine_field_T": null}}}, "ground_state": {"method": "r²SCAN", "program": "dft", "energy_above_hull_meV_per_atom": 53, "magnetic_order": "ferromagnetic", "kind_of_order_is_decided_in_this_method": false}, "notes_on_the_results": {"notes": ["At Os the calculation gives a contact hyperfine field of −39.6 T, counted as positive along the crystal's net spin moment.", "By Löwdin's projections in the DFT code, Os's d orbitals hold 5.45 electrons, and dxy + dx²−y² − (dxz + dyz)/2 − dz² is −0.24, with z along the axis of Vzz. These counts move charge from anions to cations, so they compare only between sites with like neighbours, and to about 0.03 electron. A positive imbalance makes Vzz more positive, but uneven p orbitals, which aren't counted, often outweigh it.", "The remaining notes are on the crystal's structure and ground state.", "The magnetic order is undecided, since the lowest states are too close to rank with confidence.", "The Os ions lie on a symmetry axis and, by a rough count from the net moment, may have their d level partly filled. Uniform strains that split it led to no clearly lower state, but no run started from a Jahn–Teller distortion that alternates from ion to ion. So r²SCAN could have missed a gap that needs such a distortion, or an order of the orbitals or charges."]}, "run_times": {"this_property": ["r²SCAN single point with electric field gradients (9 atoms, 15×15×15 k-mesh, spin-polarised): 1.8 min on 16 vCPUs (Intel Xeon).", "r²SCAN single point with electric field gradients on a coarser k-mesh as a check (9 atoms, 1,536 k-points, spin-polarised): 3.5 min on 4 vCPUs (Intel Xeon).", "r²SCAN single point (9 atoms, 768 k-points, spin-polarised): 34 s on 16 vCPUs (Intel Xeon).", "Together these used 52 vCPU-minutes."]}}